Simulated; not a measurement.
{"formula": "MnPd12Sn3", "space_group": "P4/mmm", "property": "magnetocrystalline anisotropy and orbital moments", "method": {"name": "r²SCAN with spin–orbit coupling, in the projected form, by second variation, summed by tetrahedra", "program": "dft", "known_error": "On 20 ferromagnetic metals in our tests, given their measured structures and orders, it had the measured easy direction for 16 and the anisotropy constant within a factor of two for 10, but another order can reverse its sign. r²SCAN has no unique form for spins that can tilt. On 60 random magnets with small cells, in the DFT code but with smearing, older PAW data and coarser k-meshes, the spin–orbit part in its multicollinear form, which we trust less, differed from the projected form's by a median of 21%, and had the other sign for 6. In the projected form, second variation came within 10% of self-consistent runs for 56 of the 58 of those that had both."}, "notes": ["These values belong to the calculated collinear order, which may well not be the real one, and another order would have others.", "The anisotropy is for 0 K, and includes the dipolar energy. We haven't tested the orbital moments against measurements.", "An element's sites are numbered as they come in the structure.", "The remaining notes are on the crystal's structure and ground state.", "r²SCAN can give a metal moments that are too large, or that the real one lacks, and can choose the wrong order."], "caution": "Some of these results are doubtful; see the notes after them.", "values": {"anisotropy_constant_MJ_per_m3": 0.011, "anisotropy_energy_meV_per_magnetic_atom": 0.017, "easy_axis": "c", "direction_is_clear_of_the_k_point_error": false, "spin_magnetisation_T": 0.23, "orbital_moments_μB": {"spins along c": {"Mn": 0.014, "Pd1": 0.013, "Pd3": 0.0, "Pd4": 0.009}, "spins along a": {"Mn": 0.015, "Pd1": 0.017, "Pd3": 0.002, "Pd4": 0.005}}}, "structure": {"cell": {"a": 3.991, "c": 15.816}, "sites": [["Mn", "1a", 0, 0, 0], ["Pd", "1c", 0.5, 0.5, 0], ["Pd", "1d", 0.5, 0.5, 0.5], ["Pd", "2h", 0.5, 0.5, 0.2477], ["Pd", "4i", 0, 0.5, 0.1209], ["Pd", "4i", 0, 0.5, 0.3732], ["Sn", "1b", 0, 0, 0.5], ["Sn", "2g", 0, 0, 0.2452]], "relaxed_in": "r²SCAN", "starting_structure": "a calculated one from the Alexandria database"}, "ground_state": {"method": "r²SCAN", "program": "dft", "energy_above_hull_meV_per_atom": 11, "magnetic_order": "ferromagnetic", "kind_of_order_is_decided_in_this_method": false}, "notes_on_the_results": {"notes": ["Spin–orbit coupling is added to the collinear state by second variation. In r²SCAN the spin moments within atomic spheres are Mn 4.22, Pd1 0.19, Pd3 0.04, Pd4 0.11 μB.", "The easy axis comes out as c. Spins at right angles to it, along a, cost 0.017 meV per magnetic atom more, so K = 0.011 MJ/m³, to within about 0.042 from the k-points and how they are summed. K is too near its error, so which direction is easier isn't settled.", "In meV per magnetic atom, the energy along a less that along c is made of +0.206 from spin–orbit coupling in second variation with smearing, −0.097 from removing the smearing and −0.093 from the dipolar fields between the atoms (without a sample's shape). Half the change in each element's spin–orbit energy is Mn +0.046, Pd +0.150, Sn −0.001. That splits what two elements cause together equally between them, and would add up to the first part if second order were exact.", "Orbital moments are means over a site's atoms, projected on orthogonalised (Löwdin) atomic orbitals, in second variation, and positive where parallel to the atom's spin.", "The anisotropy field 2|K|/M would be 0.116 T and the hardness 0.50, but no field, magnetic hardness or energy product is given as a value, since K's sign isn't settled.", "The dipolar part is summed over the spin density of the run without spin–orbit coupling. It leaves out each atom's field on itself, taking an atom to be all the points that lie nearest to it.", "In its projected form, r²SCAN sees the spin density only along the direction that is being tested, so a tilt of the spins away from that direction has no exchange field.", "The finest k-mesh has 1,600 points. The directions' energies are summed on it by tetrahedra, which have no smearing but converge more slowly with the k-mesh. The density, the spin and orbital moments and the elements' shares have a Gaussian smearing of 0.1 eV. The PAW data and the cutoff, of 528 eV, are the defaults of the DFT code.", "The remaining notes are on the crystal's structure and ground state.", "The magnetic order is undecided, since the lowest states are too close to rank with confidence."]}, "run_times": {"this_property": ["r²SCAN single point (16 atoms, 200 k-points, spin-polarised): 61 s on 8 vCPUs (Intel Xeon).", "NumPy and SciPy, dipolar sum over the spin density: 12 s on 8 vCPUs (Intel Xeon).", "r²SCAN single point with force-theorem magnetic anisotropy, continued from the converged state (16 atoms, 200 k-points, 1,600-point k-mesh for the non-self-consistent bands, spin-polarised): 9.7 min on 8 vCPUs (Intel Xeon).", "Together these used 87 vCPU-minutes."]}}